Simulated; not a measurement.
{"formula": "Na5AsS4Cl2", "space_group": "Amm2", "property": "Bader charges", "method": {"name": "r²SCAN+rVV10, with Bader's analysis of the density", "program": "our DFT code", "known_error": "In our tests on over 100 crystals, our DFT code's and VASP's mean charges of an element differed by 0.01 e in the median, and by about 0.3 e at most, in perchlorates, where our DFT code's match a calculation with all the electrons."}, "notes": ["A Bader charge is not an oxidation state: in a salt it's usually smaller, and in an alloy it also counts how the atoms share the space.", "Our own script averages the atoms' charges, and gives any maximum of the density on a bond between two like atoms of a non-metal or metalloid to those atoms.", "The remaining notes are on the crystal's structure and ground state.", "The gap in r²SCAN+rVV10 is typically 20 to 30% too narrow, by our tests."], "structure": {"cell": {"a": 8.071, "b": 10.726, "c": 6.689}, "sites": [["Na", "2a", 0, 0, 0], ["Na", "8f", 0.2543, 0.1957, 0.4852], ["As", "2b", 0.5, 0, 0.9718], ["S", "4c", 0.2826, 0, 0.78], ["S", "4e", 0.5, 0.1624, 0.1667], ["Cl", "4d", 0, 0.198, 0.2271]], "relaxed_in": "r²SCAN+rVV10", "starting_structure": "a calculated one, made by putting other elements into a structure from the Materials Project or the Crystallography Open Database and relaxing it with the learned potential PET-OMat"}, "values": {"mean_charges_e": {"Na": 0.87, "As": 1.24, "S": -0.95, "Cl": -0.89}, "mean_basin_volumes_Å3": {"Na": 9.9, "As": 14.3, "S": 36.8, "Cl": 36.8}}, "ground_state": {"method": "r²SCAN+rVV10", "program": "our DFT code", "energy_above_hull_meV_per_atom": 48, "magnetic_order": "none"}, "run_times": {"this_property": ["Our DFT code, r²SCAN+rVV10 single point with Bader charges (12 atoms, 144 k-points): 43 s on 4 vCPUs (Intel Xeon)."]}}